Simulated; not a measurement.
{"formula": "InSe", "space_group": "I4/mmm", "property": "Bader charges", "method": {"name": "r²SCAN, with Bader's analysis of the density", "program": "our DFT code", "known_error": "In our tests on over 100 crystals, our DFT code's and VASP's mean charges of an element differed by 0.01 e in the median, and by about 0.3 e at most, in perchlorates, where our DFT code's match a calculation with all the electrons."}, "notes": ["A Bader charge is not an oxidation state: in a salt it's usually smaller, and in an alloy it also counts how the atoms share the space.", "Our own script averages the atoms' charges, and gives any maximum of the density on a bond between two like atoms of a non-metal or metalloid to those atoms.", "Electrons between the atoms, as in an electride, count as an atom's unless the density has a maximum there."], "caution": "The crystal's structure or ground state is in some doubt; see the notes after the results.", "structure": {"cell": {"a": 4.173, "c": 11.504}, "sites": [["In", "4e", 0, 0, 0.1228], ["Se", "4e", 0, 0, 0.3528]], "relaxed_in": "r²SCAN", "starting_structure": "a calculated one from the Materials Cloud three-dimensional crystals database, as copied in the data set Massive Atomic Diversity"}, "values": {"mean_charges_e": {"In": 0.89, "Se": -0.89}, "mean_basin_volumes_Å3": {"In": 20.9, "Se": 29.2}}, "ground_state": {"method": "r²SCAN", "program": "our DFT code", "energy_above_hull_meV_per_atom": 76, "magnetic_order": "none"}, "notes_on_the_results": {"notes": ["The remaining notes are on the crystal's structure and ground state.", "The crystal lies 76 meV per atom above another structure of this formula, one from the Materials Project in space group P6_3/mmc.", "The ground state's bands, in r²SCAN, touch or overlap only slightly, and that functional can close a real gap."]}, "run_times": {"this_property": ["Our DFT code, r²SCAN single point with Bader charges (4 atoms, 2,048 k-points): 17 s on 4 vCPUs (AMD EPYC)."]}}